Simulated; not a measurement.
{"material": "Pm-3m FeNi₃(111) on P6₃/mcm Ta₅N₆(0001)", "family": "joints between two conductors", "design": {"substrate": "Ta5N6", "film": "FeNi3", "fit": 1}, "method": "One abrupt interface between two stoichiometric slabs in vacuum, at 0 K, with the film strained to the substrate. Indices are on the axes of each space group's standard setting. Each crystal was relaxed beforehand in r²SCAN+rVV10 in VASP. The learned potential PET-MAD ranked its faces and endings, and with D3 chose the arrangement, and but for magnetic metals and some other magnets set the film's thinning and inner displacements and each slab's far face, which DFT holds as they are. r²SCAN+rVV10 in our DFT code (PAW, 480 eV, dipole correction) relaxed up to 6 Å on each side of the interface, and the same atoms of each slab alone, for up to three pairs of endings. The values are those of the pair with the highest work of separation less the cost of its two cuts, which is the potential's less what the bare slabs gain in DFT.", "check_against_measurements": {"summary": "The works were compared with published values for 30 pairs. The 6 pairs of solid elements, whose values rest on estimated surface energies, were 0.27 J/m² off (root mean square), but the 24 of a metal on a carbide, nitride or boride, mostly measured as liquid drops and then raised by 28% (the median by which the solid metals' calculated surface energies exceed their liquids' measured surface tensions), were 1.3 J/m² too high on average, and their differences hardly beat predicting none (1.15 against 1.26 J/m²). The work functions of 41 faces, nearly all of elements, were 0.31 eV off, and 0.11 eV too low on average. Works between other compounds, and the distance, are unchecked. About a fifth of the library was added after this comparison: most of its magnets, ordered alloys and semimetals, every crystal of over 24 atoms, and those with Pr, Nd or a noble gas.", "properties": {"work of separation": {"bar": "missed, with an error in a change of 1.18 J/m², against a bar of 0.45 and 1.44 for predicting no change", "least_change_taken_as_resolved": "1.45 J/m²"}, "contact potential": {"bar": "missed, with an error in a change of 0.41 eV, against a bar of 0.30 and 0.82 for predicting no change", "least_change_taken_as_resolved": "0.45 eV"}}}, "warnings": ["Nothing tests how far the two crystals would react in time, or whether this interface could be grown. Other faces, endings or oxygen contents can give very different values."], "substrate": {"formula": "Ta5N6", "space_group": "P6_3/mcm", "lattice_lengths_A": [5.175, 5.175, 10.404], "face": "(0001)", "cells_in_the_ending": 1, "outer_planes_before_relaxing": "Ta, N₃ at 1.3 Å, Ta₃ at 2.6 Å (the cut goes through a plane of Ta₂, and leaves it partly filled, with Ta)", "on_the_relaxed_bare_face": "each element's outermost atom lies at a depth of 0.0 Å for Ta and 0.9 Å for N", "bare_work_function_eV": 3.98}, "film": {"formula": "FeNi3", "space_group": "Pm-3m", "lattice_lengths_A": [3.505, 3.505, 3.505], "face": "(111)", "cells_in_the_ending": 1, "outer_planes_before_relaxing": "FeNi₃, FeNi₃ at 2.0 Å", "on_the_relaxed_bare_face": "each element's outermost atom lies at a depth of 0.0 Å for Fe and 0.0 Å for Ni", "note": "The lattice lengths are the unstrained crystal's, and the bare levels the strained film's.", "bare_work_function_eV": 4.97}, "fit": "1 cell of FeNi₃(111) on 1 of Ta₅N₆(0001), with [1-10] along [11-20], in 23.2 Å² and 57 atoms; the film is strained by +4.4% and +4.4% in the plane and −4.9% along its normal", "values": {"work_of_separation_J_per_m2": 3.36, "shortest_distance_across_A": 2.61, "contact_potential_eV": 1.0}, "standard_errors": {}, "definitions": {"work_of_separation_J_per_m2": "The energy to part the interface into two relaxed slabs, with the film still strained.", "shortest_distance_across_A": "The shortest distance between an atom of the substrate and one of the film.", "contact_potential_eV": "The film's work function less the substrate's, on the bare faces that join."}, "search": ["the learned potential PET-MAD, with D3's dispersion, relaxed 32 placings, and has a work of separation of 3.28 J/m² for this one", "Ta₅N₆ ends, before relaxing and in one cell of its face, in Ta, N₃ at 1.3 Å, Ta₃ at 2.6 Å (the cut goes through a plane of Ta₂, and leaves it partly filled, with Ta)", "FeNi₃ ends, before relaxing and in one cell of its face, in FeNi₃, FeNi₃ at 2.0 Å", "the potential has no spin, and was given Cr in place of Fe", "in the search, ferromagnetic FeNi₃ kept its bulk's structure throughout"], "other_endings": [], "bonding": "shortest distance across 2.61 Å (Ni–Ta, the film's atom first); contacts within 1.17 times their covalent radii and 0.7 Å of both atoms' shortest: Ni–Ta 12.9 per nm² at 2.61–2.62 Å", "structure": {"cell_A": [[5.175, 0.0, 0.0], [-2.587, 4.482, 0.0], [0.0, 0.0, 40.32]], "symbols": "Ta N N N Ta Ta Ta N N N Ta Ta N N N Ta Ta Ta N N N Ta Ta N N N Ta Ta Ta N N N Ta Fe Ni Ni Ni Fe Ni Ni Ni Fe Ni Ni Ni Fe Ni Ni Ni Fe Ni Ni Ni Fe Ni Ni Ni", "substrate_atoms": 33, "positions_from_the_learned_potential_A": [[2.59, 1.49, 6.75], [4.26, 1.5, 7.67], [1.75, 2.93, 7.66], [1.76, 0.04, 7.67], [-1.71, 3.04, 9.02], [0.9, 4.44, 9.02], [0.81, 1.48, 9.02], [1.75, 0.01, 10.34], [4.29, 1.5, 10.34], [1.73, 2.96, 10.34], [-0.0, 2.98, 11.59], [2.59, 1.49, 11.6], [3.41, 0.0, 12.88], [-1.71, 2.96, 12.88], [0.88, 1.53, 12.88], [-0.84, 1.45, 14.22], [1.68, 0.0, 14.22], [1.75, 3.03, 14.22], [-1.71, 2.96, 15.56], [0.88, 1.53, 15.56], [3.41, 0.0, 15.56], [2.59, 1.49, 16.85], [-0.0, 2.98, 16.85], [4.29, 1.51, 18.07], [1.72, 2.96, 18.07], [1.74, 0.01, 18.08], [-1.72, 3.04, 19.42], [0.9, 4.45, 19.42], [0.81, 1.48, 19.42], [1.76, 0.06, 20.72], [4.24, 1.5, 20.72], [1.75, 2.92, 20.72], [2.58, 1.49, 21.79], [5.16, 0.0, 33.57], [3.87, 2.24, 33.57], [1.28, 2.24, 33.57], [2.57, 0.0, 33.57], [2.57, 1.49, 31.64], [1.28, 3.74, 31.64], [-1.31, 3.74, 31.64], [-0.01, 1.49, 31.64], [-0.01, 2.99, 29.72], [1.28, 0.75, 29.72], [3.87, 0.75, 29.72], [2.57, 2.99, 29.72], [5.16, 0.0, 27.79], [3.87, 2.24, 27.79], [1.28, 2.24, 27.79], [2.57, 0.0, 27.79], [2.57, 1.49, 25.87], [1.28, 3.74, 25.87], [-1.31, 3.74, 25.87], [-0.01, 1.49, 25.87], [-0.01, 2.99, 23.94], [1.28, 0.75, 23.94], [3.87, 0.75, 23.94], [2.57, 2.99, 23.94]], "relaxed_positions_A": [[2.59, 1.49, 6.75], [4.26, 1.5, 7.67], [1.75, 2.93, 7.66], [1.76, 0.04, 7.67], [-1.71, 3.04, 9.02], [0.9, 4.44, 9.02], [0.81, 1.48, 9.02], [1.75, 0.01, 10.34], [4.29, 1.5, 10.34], [1.73, 2.96, 10.34], [-0.0, 2.98, 11.59], [2.59, 1.49, 11.6], [3.41, 0.0, 12.88], [-1.71, 2.96, 12.88], [0.88, 1.53, 12.88], [-0.84, 1.45, 14.22], [1.68, 0.0, 14.22], [1.75, 3.03, 14.22], [-1.71, 2.96, 15.56], [0.88, 1.53, 15.56], [3.41, 0.0, 15.56], [2.59, 1.5, 16.88], [0.0, 2.99, 16.82], [4.3, 1.51, 18.04], [1.72, 2.97, 18.03], [1.74, 0.01, 18.04], [-1.71, 3.05, 19.39], [0.91, 4.44, 19.39], [0.8, 1.47, 19.39], [1.77, 0.05, 20.67], [4.24, 1.51, 20.67], [1.74, 2.92, 20.67], [2.59, 1.5, 21.77], [5.16, -0.0, 33.64], [3.87, 2.24, 33.64], [1.28, 2.24, 33.64], [2.58, -0.0, 33.64], [2.58, 1.49, 31.72], [1.28, 3.73, 31.72], [-1.31, 3.73, 31.72], [-0.01, 1.49, 31.72], [-0.01, 2.99, 29.79], [1.28, 0.75, 29.79], [3.87, 0.75, 29.79], [2.58, 2.99, 29.79], [5.16, 0.0, 27.81], [3.87, 2.24, 27.82], [1.28, 2.24, 27.82], [2.57, 0.0, 27.82], [2.57, 1.49, 25.82], [1.27, 3.73, 25.85], [-1.29, 3.73, 25.85], [-0.01, 1.51, 25.85], [-0.01, 2.99, 23.84], [1.28, 0.74, 23.92], [3.87, 0.75, 23.92], [2.57, 2.99, 23.92]], "largest_force_eV_per_A": 0.071}, "run_times": ["structure search with the learned potential PET-MAD and D3 (57 atoms): 141 s on 16 vCPUs (AMD EPYC).", "r²SCAN+rVV10 relaxation of a slab in our DFT code, 2 runs (24 to 57 atoms): 150 to 599 s each on 16 vCPUs (Intel Xeon).", "r²SCAN+rVV10 single point of a slab in our DFT code, 2 runs (24 to 57 atoms): 137 to 529 s each on 16 vCPUs (Intel Xeon).", "r²SCAN+rVV10 relaxation of a slab in our DFT code (33 atoms): 85 s on 16 vCPUs (AMD EPYC).", "r²SCAN+rVV10 single point of a slab in our DFT code (33 atoms): 87 s on 16 vCPUs (AMD EPYC)."]}